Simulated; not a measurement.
{"formula": "CaBi2(O2)(PO4)2", "space_group": "Fdd2", "property": "band gap", "method": {"name": "HSE06, without phonons or spin–orbit coupling, but for the values that name the coupling", "program": "dft", "known_error": "In our tests on 56 compounds of Tl, Pb or Bi, HSE06 without spin–orbit coupling missed the measured gap by 0.5 eV on average, and was usually too wide."}, "notes": ["The change that spin–orbit coupling makes to the gap is from HSE06 made self-consistent with it.", "In our tests on 16 gaps under 4 eV, HSE06 with the coupling was 0.2 eV narrower than measured on average, and it can be 1 eV narrower in an ionic crystal."], "values": {"band_gap_eV": 3.1, "gap_type": "direct", "valence_top_at": "Γ", "conduction_bottom_at": "Γ", "least_direct_gap_eV": 3.1, "band_gap_with_spin_orbit_eV": 2.56, "gap_type_with_spin_orbit": "indirect, but nearly direct", "least_direct_gap_with_spin_orbit_eV": 2.58}, "structure": {"cell": {"a": 13.73, "b": 15.529, "c": 8.066}, "sites": [["Ca", "8a", 0, 0, 0], ["Bi", "16b", 0.1198, 0.1256, 0.5861], ["P", "16b", 0.0143, 0.3047, 0.4495], ["O", "16b", -0.0036, 0.4535, 0.9493], ["O", "16b", 0.0128, 0.1231, 0.8272], ["O", "16b", 0.0266, 0.3507, 0.6186], ["O", "16b", 0.0693, 0.2622, 0.9673], ["O", "16b", 0.1072, 0.2567, 0.3993]], "relaxed_in": "r²SCAN", "starting_structure": "a calculated one from the Alexandria database"}, "ground_state": {"method": "r²SCAN", "program": "dft", "energy_above_hull_meV_per_atom": 125, "band_gap_eV": 2.19, "band_gap_with_spin_orbit_eV": 1.77, "magnetic_order": "none"}, "run_times": {"this_property": ["HSE06 single point with band energies, 2 runs (30 atoms, bands at 2 k-points): 36 s (16 k-points) and 44 s (3×3×3 k-mesh) on 16 vCPUs (AMD EPYC).", "HSE06+SOC single point with band energies (30 atoms, 16 k-points, bands at 2 k-points): 3.6 min on 32 vCPUs (AMD EPYC).", "Together these used 2.3 vCPU-hours."]}}